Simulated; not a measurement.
{"formula": "CuMg6ZnO8", "space_group": "P4/mmm", "property": "surface energy and work function", "of": {"face": "(0 0 1)", "terminations": ["MgZnO2, with Mg2O2 at 2.11 Å beneath it as cut", "Mg2O2, with CuMgO2 at 2.09 Å beneath it as cut"]}, "method": {"name": "r²SCAN on a slab", "program": "dft", "known_error": "In our r²SCAN tests on four faces of Fe and Ni, work functions were 0.25 to 1.0 eV too low, and Fe's mean surface energy matched measurement; other magnets' are untested."}, "notes": ["The slab was started in the crystal's magnetic order, and no other was tried at the face.", "The surface stress is rough: in our test on one face of a metal, it went from 0.8 to 1.9 N/m with the mesh and the thickness.", "The moments are sizes, for each element's outermost atoms, however deep those lie. Each is within a sphere whose radius is about 0.4 of its atom's shortest bond, so a change in that bond at the face changes the value by that alone.", "The cut breaks 16.8 Mg–O (2.10 to 2.12 Å) and 5.6 Zn–O (2.12 Å) bonds per nm², for the two new faces together.", "The slab's two sides differ, so its energy and stress are their means, and any pair of numbers is in the order of the terminations.", "The slab is bare and stoichiometric. A learned potential (PET-OMat) chose its cut and starting positions, from which r²SCAN relaxed it, with its middle held. A reconstruction may have been missed, and no other thickness was tried.", "The remaining notes are on the crystal's structure and ground state.", "Without a U, r²SCAN can turn an insulating oxide or halide with moments into a metal.", "r²SCAN can give a metal moments that are too large, or that the real one lacks, and can choose the wrong order."], "caution": "The crystal's structure or ground state is in some doubt; see the notes after the results.", "values": {"mean_surface_energy_J_per_m2": 1.02, "work_function_eV": [3.55, 3.32], "mean_tensile_surface_stress_averaged_over_directions_N_per_m": 3.7, "outer_atoms_move_out_from_slab_middle_A": [{"Mg": -0.02, "Zn": 0.0, "O": 0.02}, {"Mg": -0.04, "O": 0.03}], "moment_within_spheres_of_topmost_atoms_μB": [{"Cu": 0.62}, {"Cu": 0.62}], "their_moment_within_spheres_in_the_crystal_μB": [{"Cu": 0.63}, {"Cu": 0.63}]}, "structure": {"cell": {"a": 4.22, "c": 8.397}, "sites": [["Cu", "1a", 0, 0, 0], ["Mg", "1c", 0.5, 0.5, 0], ["Mg", "1d", 0.5, 0.5, 0.5], ["Mg", "4i", 0, 0.5, 0.248], ["Zn", "1b", 0, 0, 0.5], ["O", "2e", 0, 0.5, 0.5], ["O", "2f", 0, 0.5, 0], ["O", "2g", 0, 0, 0.2481], ["O", "2h", 0.5, 0.5, 0.25]], "relaxed_in": "r²SCAN", "starting_structure": "a calculated one from the Materials Project", "slab": {"atoms": 32, "thickness_A": 16.8, "surface_cell": {"a": 4.22, "b": 4.22, "gamma": 90.0}}}, "ground_state": {"method": "r²SCAN", "program": "dft", "energy_above_hull_meV_per_atom": 30, "magnetic_order": "antiferromagnetic", "kind_of_order_is_decided_in_this_method": false}, "notes_on_the_results": {"notes": ["Another cut of this face gives 1.01 J/m², as the mean of its two sides.", "The remaining notes are on the crystal's structure and ground state.", "Learned potentials relaxed some other structures of this formula and put them higher, and DFT didn't calculate them, so one may still be lower.", "The magnetic order is undecided, since the lowest states are too close to rank with confidence.", "The Cu ions lie on a symmetry axis and, by a rough count from the net moment, may have their d level partly filled, and no run started from a Jahn–Teller distortion that alternates from ion to ion. So r²SCAN could have missed a gap that needs such a distortion, or an order of the orbitals or charges.", "The ground state's Fermi level lies about 1.2 eV below a gap of about 1.1 eV, with 2 holes between them for every 32 atoms."]}, "run_times": {"this_property": ["The learned potential PET-OMat, first guess at the structure, which DFT may not use (32 atoms): 15 s on 4 vCPUs (Intel Xeon).", "The learned potential PET-OMat, screening and relaxations of candidate slabs, 4 runs: from 42 s (at most 96 atoms, 4 faces) to 3.0 min (at most 161 atoms, 5 faces) on 16 vCPUs (Intel Xeon), summing to 5.6 min.", "r²SCAN relaxation in a fixed cell, 5 runs (spin-polarised, cell with vacuum): from 50 s (32 atoms, 81 k-points, 4 steps) to 6.8 min (96 atoms, 18 k-points, 5 steps) on 16 vCPUs (Intel Xeon), summing to 15 min.", "r²SCAN single point, 8 runs (spin-polarised): from 41 s (32 atoms, 676 k-points) to 4.7 min (96 atoms, 39 k-points, cell with vacuum) on 16 vCPUs, summing to 17 min.", "Together these used 10 vCPU-hours.", "These runs were for 5 cuts of its faces together."]}}